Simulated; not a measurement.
{"formula": "AgCl", "space_group": "Fm-3m", "property": "the formation energy and the cohesive energy", "method": {"name": "the RPA on formation and cohesion, starting from the crystal as relaxed in r²SCAN", "program": "VASP 6.6.1", "as_run": ["VASP calculated the energy by the RPA, with exact exchange, on r²SCAN's orbitals, for the structure that r²SCAN relaxed, and moved no atom."], "by_quantity": ["formation energy, cohesive energy: RPA"], "in_general": "Exact exchange plus correlation in the random-phase approximation (RPA), on r²SCAN's orbitals, for the relaxed crystal, its elements and most free atoms, without vibrations. It takes metals and magnets. In our tests it missed 41 measured formation enthalpies by 0.05 eV per atom on average, and r²SCAN by 0.07. Twelve light insulators' cohesive energies were 0.1 to 0.4 eV per atom below the measurements in Goldzak et al. (2022). VASP gives the exchange and correlation energies. In a second check, our DFT code repeats them for the crystal and most elements, but no free atom. Our own scripts combine and extrapolate runs with several cutoffs, k-meshes, boxes and frozen cores.", "caveats": ["The error is judged from the changes with the k-mesh and from tests against a second program. The cohesive energy's error also has an allowance for the free atoms, which is largest, and partly a guess, for an open d shell. Both errors leave out the RPA's own error.", "The RPA's orbitals, r²SCAN's and not PBEsol's, were chosen here partly because they matched measured energies and volumes slightly better, in tests that may have included this crystal."]}, "notes": ["VASP calculated the energy by the RPA, with exact exchange, on r²SCAN's orbitals, for the structure that r²SCAN relaxed, and moved no atom.", "The error is judged from the changes with the k-mesh and from tests against a second program. The cohesive energy's error also has an allowance for the free atoms, which is largest, and partly a guess, for an open d shell. Both errors leave out the RPA's own error. Between two forms of one formula the elements cancel, which usually leaves an error of 0.01 to 0.025 eV per atom. The calculations went as far as 125 k-points for AgCl."], "structure": {"cell": {"a": 5.545}, "sites": [["Ag", "4a", 0, 0, 0], ["Cl", "4b", 0.5, 0.5, 0.5]], "relaxed_in": "r²SCAN", "starting_structure": "a measured one from the Crystallography Open Database"}, "values": {"formation_energy_by_the_RPA_in_eV_per_atom": -0.61, "cohesive_energy_by_the_RPA_in_eV_per_atom": 2.56}, "notes_on_the_results": {"notes": ["Formation energy by the RPA: −0.61 ± 0.03 eV per atom, from fcc Ag (space group Fm-3m) and Cl₂ molecules, whose energies were found beforehand. Solid Ag is as r²SCAN+rVV10 relaxed it.", "r²SCAN itself gives a formation energy of −0.642 eV per atom.", "Cohesive energy by the RPA: 2.56 ± 0.07 eV per atom, from free atoms, without zero-point motion. For comparison, it gives 2.74 for fcc Ag and 1.16 for Cl₂ molecules, in eV per atom.", "r²SCAN itself gives a cohesive energy of 2.73 eV per atom. On the same structure as the RPA, exact exchange alone gives 1.5 eV per atom."], "on_the_method": {"uncertainty_of_the_calculation": {"formation energy": "0.03 eV per atom", "cohesive energy": "0.07 eV per atom"}}}, "run_times": {"this_calculation": ["Choice of k-meshes: 2 s on 4 vCPUs (AMD EPYC).", "VASP, r²SCAN ground state, 4 runs (2 atoms): from 12 s (4×4×4 k-mesh) to 18 s (864 k-points) on 16 vCPUs, summing to 55 s.", "VASP, RPA@r²SCAN total energy with its ground state (2 atoms, 4×4×4 k-mesh, 460 eV cutoff, all bands, 307 eV response cutoff): 6.5 min on 16 vCPUs (AMD EPYC).", "VASP, RPA@r²SCAN total energy at reduced cutoffs with its ground state, 2 runs (2 atoms, 380 eV cutoff, bands to 220 eV, 150 eV response cutoff): 60 s (4×4×4 k-mesh) and 2.2 min (5×5×5 k-mesh) on 16 vCPUs (AMD EPYC).", "Together these used 2.8 vCPU-hours."]}}